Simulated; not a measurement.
{"formula": "Na4La3CeSe8", "space_group": "R-3m", "property": "magnetic ground state among collinear orders", "method": {"name": "r²SCAN+rVV10", "program": "dft", "known_error": "On compounds of Ce, Yb and the actinides in our tests, it told rightly whether a magnet has a net moment or is an antiferromagnet in 29 of 41, and gave moments to 30 of 43 that have no magnetic order. Its competing phases and elements may have used any of our builds. Put on one zero, their energies agreed within 0.13 meV per atom in nine of ten, but about one magnetic run in fifty ended in another state."}, "notes": ["The moments are spins alone, and a site's is that within a sphere whose radius is about 0.4 of its atom's shortest bond.", "r²SCAN leaves the 4f electron of trivalent Ce at the Fermi level, which can make an insulator a metal. A partly filled 4f shell has several states in r²SCAN, and a calculation can end in one that is up to 0.1 eV per atom above the lowest.", "The moment on Ce is the spin alone, without the orbital moment, which opposes the spin and is usually larger."], "caution": "Some of these results are doubtful; see the notes after them.", "structure": {"cell": {"a": 8.678, "c": 20.52}, "sites": [["Na", "3a", 0, 0, 0], ["Na", "9e", 0.5, 0, 0], ["La", "9d", 0.5, 0, 0.5], ["Ce", "3b", 0, 0, 0.5], ["Se", "6c", 0, 0, 0.2476], ["Se", "18h", 0.1655, 0.8345, 0.5805]], "relaxed_in": "r²SCAN+rVV10", "starting_structure": "a calculated one from the Alexandria database"}, "values": {"magnetic_order": "ferromagnetic", "kind_of_order_is_decided_in_this_method": false, "net_moment_μB_per_formula_unit": 1.0, "magnetisation_T": 0.026, "site_moments_μB": {"Ce": 1.01}, "list_of_orders": [{"order": "parallel spins", "energy_meV_per_magnetic_atom": 0}, {"order": "spins opposed in 2/3 of the Ce–Ce pairs at 8.48 Å", "energy_meV_per_magnetic_atom": 0.0}, {"order": "spins opposed in all of the Ce–Ce pairs at 8.48 Å", "energy_meV_per_magnetic_atom": 0.1}, {"order": "spins opposed in 1/3 of the Ce–Ce pairs at 8.48 Å", "energy_meV_per_magnetic_atom": 0.1}]}, "ground_state": {"method": "r²SCAN+rVV10", "program": "dft", "energy_above_hull_meV_per_atom": 0}, "notes_on_the_results": {"notes": ["By their coarse meshes of k-points, the list's energies can be several meV off.", "The magnetic order is undecided, since the lowest states are too close to rank with confidence. One of them has opposed spins and no net moment, and the values are for another. The spins lie 8.5 Å or more apart and hardly couple, so they would be paramagnetic at all but the lowest temperatures.", "No state is clearly lower than this one, of those found from five collinear starts. The list's distances and energies, per Ce, are from rougher runs with fewer k-points, on the structure relaxed from parallel spins. With the full k-points, and relaxed only where that promised a gain, the best other state lies 0.1 meV per Ce lower. That is so slight that parallel spins are shown by convention. The list leaves out the state without moments, which lies at +689.", "Beside the open 4f shell of trivalent Ce, the gap in r²SCAN+rVV10 usually opens at the 4f levels, and one of this size was typically a third of HSE06's in our tests."]}}